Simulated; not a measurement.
{"formula": "Cs2Pa2NpSe6", "space_group": "C2/m", "property": "band gap", "method": {"name": "HSE06, without phonons or spin–orbit coupling", "program": "dft", "known_error": "In our tests HSE06 left no gap in two magnets that are measured to have one of about 1 eV or more."}, "notes": ["The calculation keeps the crystal's symmetry, so it could miss a gap that needs orbitals or charges to order, or atoms to pair.", "The remaining notes are on the crystal's structure and ground state.", "Few compounds of Pa have been made, so a missing competing phase is likelier than usual.", "A partly filled 5f shell has several states in r²SCAN, and a calculation can end in one that is up to 0.1 eV per atom above the lowest, with another gap and another ranking of the magnetic orders.", "The ground state's moments on protactinium and neptunium are the spins alone, without the orbital moments that spin–orbit coupling brings. The real moments on protactinium and neptunium, and their order, may be quite different, or they may vanish.", "r²SCAN puts the filled 5f levels of protactinium and neptunium too high and the empty ones too low, which can close a gap.", "r²SCAN+rVV10 can give a metal moments that are too large, or that the real one lacks, and can choose the wrong order."], "caution": "Some of these results are doubtful; see the notes after them.", "values": {"band_gap_eV": 0.0}, "structure": {"cell": {"a": 7.33, "b": 12.78, "c": 8.827, "beta": 106.07}, "sites": [["Cs", "4g", 0, 0.1648, 0], ["Pa", "4h", 0, 0.3316, 0.5], ["Np", "2c", 0, 0, 0.5], ["Se", "4i", 0.2784, 0, 0.3139], ["Se", "8j", 0.2322, 0.168, 0.6884]], "relaxed_in": "r²SCAN+rVV10", "starting_structure": "a calculated one from the Alexandria database"}, "ground_state": {"method": "r²SCAN+rVV10", "program": "dft", "energy_above_hull_meV_per_atom": 38, "band_gap_eV": 0.0, "band_gap_with_spin_orbit_eV": 0.0, "magnetic_order": "antiferromagnetic", "kind_of_order_is_decided_in_this_method": false}, "notes_on_the_results": {"notes": ["The valence and conduction bands overlap, by at least 0.25 eV.", "HSE06's state is the lower of two that were found with the d or f orbitals filled differently, by 3 meV per atom.", "The remaining notes are on the crystal's structure and ground state.", "The magnetic order is undecided, since the lowest states are too close to rank with confidence.", "Spin–orbit coupling takes the ground state's density of states at the Fermi level from 0.28 to 0.39 per eV per atom."]}, "run_times": {"this_property": ["HSE06 single point with band energies, 2 runs (22 atoms, 12 k-points, bands at 7 k-points, spin-polarised): 38 to 49 min each on 32 vCPUs (Intel Xeon).", "PBEsol+U single point, 2 runs (22 atoms, 4 k-points, spin-polarised): 87 s to 17 min each on 4 vCPUs (Intel Xeon).", "PBEsol+U search for the lowest filling of the orbitals (22 atoms, 4 k-points, spin-polarised, light settings): 2.5 min on 4 vCPUs (Intel Xeon).", "Together these used 48 vCPU-hours."]}}